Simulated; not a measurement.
{"formula": "CuAl5S8", "space_group": "F-43m", "property": "band gap under pressure", "method": {"name": "r²SCAN, from cells of slightly less and more volume with the shape and atoms relaxed, at 0 K", "program": "dft", "known_error": "In our tests of r²SCAN on nine mostly stiff crystals without moments, the gap's dE/d ln V was on average 1.0 eV from the measured one and its dE/dP 7 meV per GPa, though a soft crystal's error per GPa can be many times that."}, "notes": ["The remaining notes are on the crystal's structure and ground state.", "r²SCAN puts Cu's and Ag's filled d levels too high, so such a compound's gap is typically 0.6 to 1.1 eV too narrow, and can close."], "caution": "Some of these results are doubtful; see the notes after them.", "structure": {"cell": {"a": 9.956}, "sites": [["Cu", "4a", 0, 0, 0], ["Al", "4c", 0.25, 0.25, 0.25], ["Al", "16e", 0.6317, 0.6317, 0.6317], ["S", "16e", 0.3832, 0.3832, 0.3832], ["S", "16e", 0.8683, 0.8683, 0.8683]], "relaxed_in": "r²SCAN", "starting_structure": "a calculated one from the Materials Project"}, "values": {"gap_slope_with_pressure_meV_per_GPa": 8.8, "gap_slope_with_log_volume_eV": -0.86, "least_direct_gap_slope_with_log_volume_eV": -0.93, "hydrostatic_bulk_modulus_GPa": 97.8}, "ground_state": {"method": "r²SCAN", "program": "dft", "energy_above_hull_meV_per_atom": 0, "band_gap_eV": 1.78, "magnetic_order": "none"}, "notes_on_the_results": {"notes": ["With 2% less and more volume (steps of 0.02 in ln V), and the shape and atoms relaxed, the pressure changes by +2.04 and −1.87 GPa, which is a bulk modulus of 97.8 GPa.", "The r²SCAN gap changes by +17 meV when squeezed and by −17 meV when stretched, so dE/d ln V is −0.86 eV and dE/dP is 8.8 meV per GPa.", "The least direct gap changes by +19 meV when squeezed and by −18 meV when stretched, so its dE/d ln V is −0.93 eV and its dE/dP is 9.5 meV per GPa.", "A slope of under 1 eV in the volume is within the method's error, so even its sign is unsure."]}, "run_times": {"this_property": ["r²SCAN relaxation in a fixed cell, 3 runs (14 atoms, 6×6×6 k-mesh): from 7 s (1 step) to 13 s (4 steps) on 16 vCPUs (AMD EPYC), summing to 32 s.", "r²SCAN single point with band energies, 3 runs (14 atoms, 4×4×4 k-mesh): from 10 s (bands at 9 k-points) to 12 s (bands at 23 k-points) on 4 vCPUs (AMD EPYC), summing to 32 s.", "Together these used 11 vCPU-minutes."]}}